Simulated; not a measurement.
{"property": "capture of carriers at a defect's level", "host": "4H-SiC", "formula": "SiC", "space_group": "P6_3mc", "defect": "Al on a site of Si", "symbol": "Al_Si", "level": "(0/-1)", "lies_on": "the hexagonal site of Si", "series": ["Capture at the levels of Al_Si in 4H-SiC", "Capture at the (0/-1) level of Al_Si in 4H-SiC, alone and with a neighbouring defect", "Capture at the (0/-1) level of defects on a site of Si in 4H-SiC", "Capture at the (0/-1) level of Al on a group-IV site, in several hosts"], "method": "Every value is calculated by DFT, and not measured, in our plane-wave PAW DFT code. Each is under its method's name: the screened hybrid HSE06; DD-r²SCAN, which is r²SCAN with a share of 1/ε∞ = 0.151 of unscreened exact exchange; the middle-range hybrid HISS; or plain r²SCAN, whose gap is too narrow. The cell has 160 sites, on r²SCAN's lattice, with a shifted 2×2×2 k-mesh and smooth cutoffs centred on 390 eV (HSE06, DD-r²SCAN, HISS and r²SCAN). Each charge's start came from a search of many sites, shapes and spins in r²SCAN and HSE06, on an earlier build. HSE06 relaxed those starts. To find two states that a downhill path joins, one charge's structure is then given the other charge and relaxed. Each method relaxed both states at those spins, and followed each along the line through the minima, with closed shells kept unpolarised. Lower electronic states were searched for at both minima's structures, and not at the other points. The points take a looser SCF tolerance than the default, which moved a test's energy by under 0.2 meV. Where the carrier leaves its orbital on the defect, the difference of the two curves is extended as a straight line. Levels have Kumagai and Oba's correction (Phys. Rev. B 89, 195205), and count from that method's own band edges. The ions beyond the cell are added, as a second vibration that a point charge displaces, to the relaxation energies, Huang–Rhys factors, light, barriers and cross-sections. Cross-sections follow Alkauskas, Yan and Van de Walle (Phys. Rev. B 90, 075202), on each method's anharmonic curves. All take HSE06's electron–phonon coupling with the bands within 26 meV of the edge, uncorrected for the cell's charge, and a point charge's Sommerfeld factor at HSE06's harmonic mean mass. That analysis is by our own code. There is no spin–orbit coupling, dispersion term, vibrational entropy or narrowing of the gap by vibrations.", "lab_check": {"result": "This kind missed most of the marks that were set before it was compared with measurements. Only its levels passed. The figures are HSE06's, mostly for Si, Ge and GaN, and no gate oxide or silicon nitride was checked.", "levels": "Passed in HSE06 and DD-r²SCAN, and missed in the other two. 55 of 57 were found, and missed by 0.13 eV on average (10% of the gap), and by up to 0.67. DD-r²SCAN's missed by 0.13, HISS's by 0.18 and r²SCAN's by 0.28. Differences within a host missed by 0.14 eV, which is 90% of their mean size, though those over 0.2 eV had the right sign in 93% of pairs. The only three in oxides (Ga₂O₃ and ZnO) were all about 0.4 eV too shallow (34 to 71% of their depth). HSE06's gaps of GaN and AlN are 8% too narrow, and the other hybrids' 5 to 16% too wide. Oxides' gaps may be further off.", "relaxation_energies": "Missed. 20 were too large by 0.17 eV on average (53% of the measured mean), as an offset and not a factor, and the other hybrids' were larger still. In GaN about 0.07 eV of that comes from how the measured ones are defined. Changes within a host were good to 28%, and those over 0.1 eV had the right sign in 96% of pairs. Ten phonon energies were 37% too low, largely as they leave out the ions beyond the cell.", "light": "Missed. All 16 energies were too low, by 0.45 eV on average (17%; DD-r²SCAN's missed by 12% and HISS's by 11%) and by up to 1.3 in ZnO, though changes over 0.2 eV within a host all had the right sign. Ten widths in GaN were within 11% on average, but their order was unreliable.", "cross_sections": "Missed badly. 30 of 44 got a value. The 16 that release under three times their relaxation energy were off by a median factor of 10, and by up to 10⁵. The other 14 were off by a median factor of about 6,000, and by up to 10¹⁰ or more, nearly all too low, as were all 7 at attractive centres.", "barriers": "Missed. The cross-sections' own had a value for only 11, which missed by 0.02 eV on average, or as much as their size. Of the 16 classical barriers on the curves, 8 were under 0.1 eV, and the rest were 0.12 to 2.3 eV. So a high barrier or a small cross-section here doesn't show that the real capture is slow."}, "known_error": "A random sample, of 69 levels of 25 defects, was repeated in HSE06 in a cell about twice as large, at one k-point. In gaps over 2 eV the levels moved by 0.3% of the gap on average, the relaxation energies by 1.5% of their mean and the barriers by 5% of theirs. In narrower gaps those were 1.3%, 7% and 27%, the last mostly in a few cases. Cross-sections typically moved under twofold, but at worst by over 10⁵ (in Ge). By the later, fuller set of those repeats, about one in nine distances between the minima, and one in seven Huang–Rhys factors, moved by 10% or more. Searching 26 crossings in all coordinates changed their barriers by about 20% of their mean, and lowered 5 by over 0.1 eV. In a small cell, VASP's HSE06 repeated 172 sums of the two relaxation energies to 0.3% of their mean in the wider gaps, and to 0.5% in the narrower. In one more it ended in another electronic state, and was 55% higher. A barrier that rests on an extended curve is rough. Searching 61 defects again, with three times the random moves, found a lower state at 7 of their 183 stable charges (4%).", "definitions": "Q is the mass-weighted distance along the straight line from the higher charge's minimum (x = 0) to the lower's (x = 1). A charge's relaxation energy is its energy at the other's structure above its own minimum. Its phonon energy is from the cell's curvature along Q about that minimum, and its Huang–Rhys factor counts the phonons in its relaxation. A barrier on the curves is the least classical energy at which the two states meet, with the carrier at its band's edge. Tunnelling or a crossing off the line can make a real activation energy far lower, and a repulsive centre's field adds to it. Marcus's is (released − λ)²/4λ, for the mean relaxation energy λ, where the two are within twofold. A capture is inverted if it releases more than the final charge's relaxation energy. Light's energies are vertical ones, between the level and that band's edge. They're given where they lie in the gap and both charges keep the carrier on the defect, and don't show that it glows. A width is at half height, for a Gaussian. It takes one vibration along the line for all those in the cell, and so is narrower than they would give wherever soft and stiff ones both take part. A cross-section is for direct capture by many phonons alone, into one final structure, and is the coefficient over √(3kT/m), with the density-of-states mass. It leaves out capture through excited or hydrogen-like states, other vibrations, Auger capture and light, so a real one can be far larger. The carrier is taken to be in its band, though many oxides trap holes by themselves. A host's atom between the sites, with an empty site beside it, has sometimes just swung aside by about 1 Å, with its bonds whole. A small v is a vacancy.", "band_gap_eV": {"HSE06": 3.14, "DD-r²SCAN": 3.5, "HISS": 3.68, "r²SCAN": 2.61}, "level_above_valence_band_eV": {"HSE06": 0.12, "DD-r²SCAN": 0.25, "HISS": 0.25}, "distance_between_the_minima_u½Å": {"HSE06": 0.49, "DD-r²SCAN": 0.54, "HISS": 0.88}, "longest_move_of_an_atom_Å": {"HSE06": 0.04, "DD-r²SCAN": 0.05, "HISS": 0.09}, "part_of_each_relaxation_energy_from_ions_beyond_the_cell_eV": 0.09, "states": [{"charge": 0, "net_spin_μB": 1, "structure_in_HSE06": "One Al lies on a 4-fold site of Si, with 4 C at 1.96 to 2.05 Å.", "relaxation_is_a_rough_one_from_an_extended_curve_in": "HSE06, DD-r²SCAN and HISS", "relaxation_energy_eV": {"HSE06": 0.14, "DD-r²SCAN": 0.14, "HISS": 0.39}, "phonon_energy_meV": {"HSE06": 42, "DD-r²SCAN": 44, "HISS": 56}, "Huang_Rhys_factor": {"HSE06": 1.9, "DD-r²SCAN": 1.8, "HISS": 6.1}}, {"charge": -1, "net_spin_μB": 0, "structure_in_HSE06": "One Al lies on a 4-fold site of Si, with 4 C at 1.98 Å.", "relaxation_energy_eV": {"HSE06": 0.22, "DD-r²SCAN": 0.25, "HISS": 0.54}, "phonon_energy_meV": {"HSE06": 70, "DD-r²SCAN": 71, "HISS": 74}, "Huang_Rhys_factor": {"HSE06": 2.7, "DD-r²SCAN": 3.1, "HISS": 6.9}}], "electron_capture": {"reaction": "Al_Si(0) + e⁻ → Al_Si(-1)", "centre": "neutral", "energy_released_eV": {"HSE06": 3.02, "DD-r²SCAN": 3.25, "HISS": 3.43}, "barrier_rests_on_an_extended_curve_in": "HSE06 and DD-r²SCAN", "barrier_on_the_curves_eV": {"HSE06": "over 2.5", "DD-r²SCAN": "over 2.5", "HISS": "over 2.5"}, "Marcus's_barrier_eV": {"HSE06": "over 2.5", "DD-r²SCAN": "over 2.5", "HISS": "over 2.5"}, "emitted_light_eV": {"HSE06": 2.79, "DD-r²SCAN": 3.0, "HISS": 2.88}, "its_width_at_0_K_eV": {"HSE06": 0.38, "DD-r²SCAN": 0.39, "HISS": 0.51}, "doubts_on_the_cross_section": "In HSE06 the capture releases over three times its relaxation energy, where one vibration gives far too little, and other routes usually take over.", "direct_multiphonon_cross_section_at_300_K_cm²": {"HSE06": "under 1e-24", "DD-r²SCAN": "under 1e-24", "HISS": "under 1e-24"}, "in_HSE06": {"coupling_eV_per_u½Å": 0.0054, "coupling_taken_at": "Al_Si(0)", "Sommerfeld_factor_at_300_K": 1.0}}, "hole_capture": {"reaction": "Al_Si(-1) + h⁺ → Al_Si(0)", "centre": "attractive", "energy_released_eV": {"HSE06": 0.12, "DD-r²SCAN": 0.25, "HISS": 0.25}, "barrier_rests_on_an_extended_curve_in": "HSE06, DD-r²SCAN and HISS", "barrier_on_the_curves_eV": {"HSE06": 0.0, "DD-r²SCAN": 0.03, "HISS": 0.01}, "Marcus's_barrier_eV": {"HSE06": 0.0, "DD-r²SCAN": 0.0, "HISS": 0.02}, "absorbed_light_that_frees_the_carrier_eV": {"HSE06": 0.35, "DD-r²SCAN": 0.51, "HISS": 0.8}, "no_cross_section": "No usable electron–phonon coupling was obtained."}, "agreement_between_methods": {"the_level_lies": {"in the gap's lower half": "HSE06, DD-r²SCAN and HISS"}, "the_lower_barrier_on_the_curves_is": {"the hole's": "HSE06, DD-r²SCAN and HISS"}, "the_electron's_capture_is": {"inverted": "HSE06, DD-r²SCAN and HISS"}, "the_hole's_capture_is": {"not inverted": "HSE06 and HISS", "inverted": "DD-r²SCAN"}, "range_of_λ_among_the_hybrids_as_percent_of_its_mean": 101}, "atoms_in_HSE06": {"orbital_that_takes_the_carrier": "By Löwdin's projections at x = 0.5 and one k-point, which can make like atoms differ, it has 17% on C4 (mostly p), 6% on C3 (mostly p) and 6% on C7 (mostly p), and 24% on the half of the atoms that is furthest from the defect.", "bonds_and_near_distances_that_change_most_Å_from_0_to_-1": ["C4–Al1 2.055 → 1.975", "Si1–C3 1.867 → 1.846", "C2–Al1 1.963 → 1.983", "Si2–C1 1.865 → 1.846", "C4–Si4 1.864 → 1.846", "C1–Al1 1.961 → 1.977"], "columns": "atom | place at x = 0, in Å from the defect's middle | move to x = 1, in Å | moments at x = 0 and 1, in μB | Bader charges likewise", "nearest_atoms": ["Al1 | 0.00 0.00 0.00 | 0.00 -0.03 -0.01 | 0.04 0.00 | 2.36 2.38", "C1 | 1.61 0.88 -0.69 | 0.00 0.01 0.01 | 0.03 0.00 | -2.88 -2.91", "C2 | 0.00 -0.04 1.96 | 0.00 0.01 0.01 | 0.03 0.00 | -2.88 -2.91", "C3 | -1.62 0.88 -0.69 | 0.01 0.01 0.01 | 0.05 0.00 | -2.86 -2.92", "C4 | -0.01 -1.93 -0.70 | 0.00 0.04 0.02 | 0.21 0.00 | -2.69 -2.91", "Si1 | -1.55 2.62 -0.02 | -0.01 0.00 -0.01 | 0.01 0.00 | 2.85 2.86", "Si2 | 1.55 2.62 -0.02 | 0.00 0.00 0.00 | 0.01 0.00 | 2.85 2.86", "Si3 | -3.09 -0.02 -0.02 | 0.01 0.00 0.00 | 0.01 0.00 | 2.86 2.86", "Si4 | 1.55 -2.70 -0.01 | -0.03 -0.01 -0.02 | 0.02 0.00 | 2.85 2.86", "C5 | 4.63 0.85 -0.65 | 0.00 0.00 0.00 | 0.00 0.00 | -2.86 -2.87", "C6 | -4.64 0.85 -0.65 | 0.00 0.00 0.00 | 0.01 0.00 | -2.86 -2.87", "C7 | 1.54 -4.49 -0.65 | 0.00 0.00 0.00 | 0.05 0.00 | -2.81 -2.87", "C8 | -1.55 -4.49 -0.65 | 0.00 0.00 0.00 | 0.04 0.00 | -2.82 -2.87"]}, "curves_in_HSE06": {"columns": "x | Q in u½Å | the cell's energy in eV above its own minimum, of Al_Si(0) | of Al_Si(-1). Brackets mark a point that the curve leaves out, as one charge's electrons are changing their state there or before it, and a dash one that wasn't obtained.", "points": ["-5.48 | -2.66 | 2.596 | (4.860)", "-4.09 | -1.99 | 1.402 | (3.110)", "-2.79 | -1.35 | 0.614 | 1.779", "-1.86 | -0.90 | 0.253 | 1.037", "0.00 | 0.00 | 0.000 | 0.134", "0.25 | 0.12 | 0.003 | 0.076", "0.50 | 0.24 | 0.008 | 0.034", "0.75 | 0.36 | (0.004) | 0.009", "1.00 | 0.49 | (0.002) | 0.000", "2.01 | 0.98 | (0.157) | 0.147", "3.03 | 1.47 | (0.622) | 0.616", "4.01 | 1.95 | (1.416) | 1.420", "5.00 | 2.43 | – | 2.626"]}, "host_crystal": {"primitive_cell_Å": ["3.0779 0.0000 0.0000", "-1.5390 2.6655 0.0000", "0.0000 0.0000 10.0772"], "supercell_matrix": [[0, 4, 0], [2, -1, -1], [-5, -2, 0]], "nearest_image_Å": 12.3, "means_over_directions_in_r²SCAN": {"optical_permittivity": 6.64, "static_permittivity": 10.0, "mean_longitudinal_optical_phonon_meV": 121}, "masses_of_one_band_and_valley_in_HSE06": {"electron": {"density_of_states": 0.35, "harmonic_mean": 0.34}, "hole": {"density_of_states": 1.6, "harmonic_mean": 0.68}}}, "notes_on_the_results": {"notes_with_values_in_HSE06_unless_they_name_another_method": ["In r²SCAN a carrier spread over the cell on relaxing, so there are no values."]}, "run_times": ["HSE06 relaxation and search for lower electronic states in our DFT code, 3 runs (160 atoms): 22 to 28 s each on one H200.", "HSE06 in our DFT code: both charges' relaxations, the points of both curves, and the searches for lower electronic states (160 atoms): 141 s on one H200.", "HSE06 relaxation of the perfect supercell, and band edges in the primitive cell, in our DFT code (160 atoms): 12 s on one H200.", "HSE06 electron–phonon couplings with the band edges in our DFT code (160 atoms): 110 s on one H200.", "DD-r²SCAN in our DFT code: both charges' relaxations, the points of both curves, and the searches for lower electronic states (160 atoms): 209 s on one H200.", "DD-r²SCAN relaxation of the perfect supercell, and band edges in the primitive cell, in our DFT code (160 atoms): 15 s on one H100.", "HISS in our DFT code: both charges' relaxations, the points of both curves, and the searches for lower electronic states (160 atoms): 199 s on one H200.", "HISS relaxation of the perfect supercell, and band edges in the primitive cell, in our DFT code (160 atoms): 33 s on one H200.", "r²SCAN in our DFT code: both charges' relaxations, the points of both curves, and the searches for lower electronic states (160 atoms): 406 s on 32 vCPUs (AMD EPYC).", "r²SCAN relaxation of the perfect supercell, and band edges in the primitive cell, in our DFT code (160 atoms): 17 s on 32 vCPUs (AMD EPYC)."]}